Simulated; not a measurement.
{"formula": "K(IF5)2(HF2)", "space_group": "I4/mcm", "property": "spin–orbit splittings at the band edges", "method": {"name": "r²SCAN with spin–orbit coupling", "program": "dft", "known_error": "In our tests on 11 semiconductors with no atom heavier than tellurium, r²SCAN's split-off energies were typically 5% under the measured ones (in Carrier and Wei, arXiv:cond-mat/0403409), while its gaps are usually too narrow, and its spin splittings have had only one test against measurement (Sakano et al., arXiv:1205.3005)."}, "notes": ["The bands, and so the gap, were made self-consistent with spin–orbit coupling, with no atom moved.", "The crystal has an inversion, which with time reversal keeps every level twofold, so no band's spins are split.", "Coordinates of k are in the reciprocal axes of the conventional cell.", "The remaining notes are on the crystal's structure and ground state.", "The gap of a halide in r²SCAN is typically 25 to 35% too narrow, by our tests.", "With spin–orbit coupling a gap in r²SCAN is usually too narrow, so it needn't be nearer the real one than the gap without."], "structure": {"cell": {"a": 9.812, "c": 10.586}, "sites": [["K", "4a", 0, 0, 0.25], ["H", "4b", 0, 0.5, 0.25], ["I", "8h", 0.157, 0.657, 0], ["F", "8g", 0, 0.5, 0.1422], ["F", "8h", 0.2907, 0.7907, 0], ["F", "32m", 0.0834, 0.2215, 0.3749]], "relaxed_in": "r²SCAN", "starting_structure": "a measured one from the Crystallography Open Database"}, "values": {"r²SCAN_gap_without_the_coupling_eV": 5.36, "r²SCAN_gap_with_the_coupling_eV": 5.17, "valence_top_at": "zone-boundary point k = (0, 0, 1)", "conduction_bottom_at": "zone-boundary point k = (0, 0, 1)", "valence_spin_splitting_meV": 0, "valence_spin_splitting_coefficient_α_eV_Å": 0, "conduction_spin_splitting_meV": 0, "conduction_spin_splitting_coefficient_α_eV_Å": 0}, "ground_state": {"method": "r²SCAN", "program": "dft", "energy_above_hull_meV_per_atom": 0, "magnetic_order": "none"}, "notes_on_the_results": {"notes": ["Without the coupling, the valence edge at the zone-boundary point k = (0, 0, 1) has three levels within 82 meV. With it, the second pair of levels there lies 71 meV lower than the first, and the third 90 meV lower. The closest fit to one threefold level has a split-off energy of 25 meV. That doesn't count as a value, since unrelated levels can fit so small an energy by chance.", "Without the coupling, the conduction edge isn't a threefold level that lies clear of the other bands, so it gets no split-off energy."]}, "run_times": {"this_property": ["r²SCAN+SOC single point with band energies (32 atoms, 3×3×3 k-mesh, with a search for the band edges over many further k-points): 21 s on 16 vCPUs (AMD EPYC)."]}}